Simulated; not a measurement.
{"material": "HfO2 with La on 12.5% of the cation sites and compensating vacancies on 3.12% of the O sites, as a (111) film at +2% biaxial strain", "series": ["HfO2 with 2n La on cation sites and n anion vacancies, in a cell of 32 formula units, as a (111) film at +2% strain: the number n changes", "Fluorite oxides with 4 La on cation sites and 2 anion vacancies, in a cell of 32 formula units, as a (111) film at +2% strain: the host changes", "HfO2 with 4 X on cation sites and 2 anion vacancies, in a cell of 32 formula units, as a (111) film at +2% strain: the element X changes", "HfO2 with 4 La on cation sites and 2 anion vacancies, in a cell of 32 formula units, as a (111) film: the strain changes"], "method": "Plane-wave PAW DFT in our DFT code, with static nuclei, in a neutral periodic cell of 32 formula units, Hf28La4O62. Structures were searched with the learned potential PET-MAD, which also proposed the steps, and relaxed on r²SCAN+rVV10's forces at the k-point (¼, ¼, ¼). Values in r²SCAN, PBEsol and LDA are each relaxed again in that functional, on its own lattice, and HSE06's are single points on the r²SCAN+rVV10 structures. Energies, gaps and charges are taken on four k-points that include Γ, after a search for lower electronic states, which also tries spin in the main method, and in the others if the gap is narrow. A gap is between the last filled and the first empty level there, a defect's included. The smooth cutoff is centred at 570 eV, or 510 eV in HSE06. The film is a bulk cell with no surfaces, whose plane is held at this strain from the same composition's stress-free polar phase (positive is tensile). It can stretch and shear out of that plane. The polar phase's long axis is a, its polar and spacer layers alternate along b, and its polar axis is c. Space groups are those of the pure oxides. Each phase was tested for a plateau by relaxing its atoms further, towards 0.001 eV/Å, and then its cell if they moved, and any fall of over 0.5 meV per formula unit was kept. The cations are in one fixed quasi-random arrangement. Coordinations are Hoppe's effective ones, with their weighted bond lengths. PET-MAD tried each compensating vacancy or guest anion on each site in turn, separately in each stress-free phase. With several such vacancies that reaches only a few of their arrangements, so a phase's lowest one may lie several to tens of meV per formula unit under the one that is given. The search for the tetragonal phase leans against forms in which Hf and Zr lose their eighth bond, and of two searches for a sevenfold phase, one that keeps it whole is preferred to one that half collapses. Each rival phase is clamped to the same plane, in the lowest of the orientations that fit it best. The polar phase has the film's named orientation, and is listed again in its own lowest one, which is the fair match for its rivals. Lattices are in the first one's axes. The orientations that are tried follow the pure phase's shape and symmetry, so with dopants or vacancies an untried one can lie lower. The other methods keep the main one's orientations, which needn't be their lowest, as the functionals differ in how far they favour a denser one. A phase that wasn't found may last in an orientation that fits less well. Two cells' levels are lined up by the mean electrostatic potential at their O atoms. There is no vibrational, surface or interface energy.", "known_errors": ["The checks against measurements give mean differences, for r²SCAN+rVV10 unless another method is named. Our marks were set beforehand. A value's is in brackets, and changes between compositions or stresses have to be within 50% of their size, with 80% going the right way.", "The polar phase's lattice constants, against measured ones of HfO2 with Ce, Y or Zr and of ZrO2: 0.6% off on 16 values (mark 1%). This met our marks.", "The HSE06 gap, against a film of Hf0.5Zr0.5O2: 6% too high on 1 value (mark 10%). This met our marks.", "The tetragonal phase's energy over the monoclinic's at 0 K, against the heats of that change in hot HfO2 and ZrO2: 28% too high on 2 values (mark 30%); the change is 98% off. This missed our marks.", "Whether the dopants with which one lab found a high remanent polarisation (Y, La, Sr, Ba, Nd, Sm and Er) favour polar over monoclinic HfO2, at 6.25%, more than those with a low one (Al, Ga, In, Mg, Co and Ni): 42 of 42 pairs go the right way. This met our marks. The order within either group wasn't tested.", "Which way HfO2's phases move with more Y, Sr, Ba, Mg or Ce, against experiment: 5 of 6 go the right way. This met our marks. The wrong one is Mg's.", "Other dopants weren't checked, nor the effects of vacancies or strain.", "VASP's r²SCAN+rVV10 differs by 6% on 23 energies (of 36 meV per formula unit on average).", "In undoped crystals, on 33 energies (of 47 meV per formula unit on average), the differences from the RPA are 6% for r²SCAN+rVV10, 33% for r²SCAN, 13% for PBEsol, 35% for LDA and 50% for HSE06.", "A doped cell's stress-free phases are searched twice, the second time harder. So a lower form may remain.", "Another quasi-random arrangement of the dopants changed 84 energies between phases by 24% on average, and 28 meV per formula unit at most."], "doubts": ["Some of these results are doubtful; see the notes after them."], "energy_over_the_monoclinic_phase_meV_per_formula_unit": {"antipolar orthorhombic (Pbca)": {"r²SCAN+rVV10": -20.3, "r²SCAN": -10.0, "PBEsol": -12.7, "LDA": -23.3, "HSE06": -18.4, "methods_agree_on_the_sign": "yes"}, "tetragonal (P4₂/nmc)": {"r²SCAN+rVV10": -51.3, "r²SCAN": -44.1, "PBEsol": -46.6, "LDA": -60.6, "HSE06": -53.3, "methods_agree_on_the_sign": "yes"}, "best-oriented polar": {"r²SCAN+rVV10": -9.3, "PBEsol": -4.3, "LDA": -13.1, "HSE06": -12.5, "methods_agree_on_the_sign": "yes among these, but there is no value in r²SCAN"}}, "lowest_of_these": {"r²SCAN+rVV10": "tetragonal", "r²SCAN": "tetragonal", "PBEsol": "tetragonal", "LDA": "tetragonal", "HSE06": "tetragonal"}, "phases": {"polar orthorhombic (Pca2₁)": {"search": "PET-MAD relaxed 1 start, of which 0 kept this phase, and r²SCAN+rVV10 refined 1.", "not_found": "In r²SCAN+rVV10 it distorted past our own limits for counting it as that phase, or changed its variant. It ended 0.37 Å rms from the pure polar phase, with 7 atoms over 0.7 Å from its sites, and 25% of the way to the antipolar phase. That end lies at -24.1 meV per formula unit from the monoclinic phase."}, "monoclinic (P2₁/c)": {"search": "PET-MAD relaxed 19 starts, of which 19 kept this phase, and r²SCAN+rVV10 refined 3.", "r²SCAN+rVV10": {"a_b_c_A": [5.179, 5.341, 5.042], "angles_deg": [90.6, 94.6, 90.5], "volume_per_cation_site_A3": 34.75, "by_element": {"La": {"coordination": 6.5, "bond_A": 2.393, "bader_charge_e": 2.15}, "Hf": {"coordination": 6.4, "bond_A": 2.119, "bader_charge_e": 2.71}, "O": {"coordination": 3.2, "bond_A": 2.13, "bader_charge_e": -1.36}}, "mean_stress_in_the_plane_GPa": -2.1}, "r²SCAN": {"a_b_c_A": [5.205, 5.35, 5.057], "angles_deg": [90.7, 94.5, 90.5]}, "PBEsol": {"a_b_c_A": [5.173, 5.341, 5.036], "angles_deg": [90.6, 94.6, 90.5]}, "LDA": {"a_b_c_A": [5.118, 5.302, 4.993], "angles_deg": [90.6, 94.7, 90.5]}, "gap_eV": {"r²SCAN+rVV10": 4.26, "r²SCAN": 4.32, "PBEsol": 3.76, "LDA": 3.7, "HSE06": 5.37}, "lowest_sites_found": [{"what": "anion vacancy", "bonded_sites": ["Hf", "Hf", "La"], "nearest_dopant_A": 2.1, "nearest_vacancy_A": 5.5}, {"what": "anion vacancy", "bonded_sites": ["Hf", "Hf", "Hf"], "nearest_dopant_A": 3.5, "nearest_vacancy_A": 5.5}]}, "antipolar orthorhombic (Pbca)": {"search": "PET-MAD relaxed 22 starts, of which 22 kept this phase, and r²SCAN+rVV10 refined 4.", "r²SCAN+rVV10": {"a_b_c_A": [5.303, 5.108, 5.184], "angles_deg": [91.7, 91.5, 91.8], "volume_per_cation_site_A3": 35.06, "by_element": {"La": {"coordination": 7.2, "bond_A": 2.442, "bader_charge_e": 2.15}, "Hf": {"coordination": 6.4, "bond_A": 2.137, "bader_charge_e": 2.72}, "O": {"coordination": 3.2, "bond_A": 2.15, "bader_charge_e": -1.37}}, "mean_stress_in_the_plane_GPa": 6.1}, "r²SCAN": {"a_b_c_A": [5.318, 5.123, 5.199], "angles_deg": [91.7, 91.5, 91.8]}, "PBEsol": {"a_b_c_A": [5.293, 5.107, 5.178], "angles_deg": [91.7, 91.5, 91.8]}, "LDA": {"a_b_c_A": [5.242, 5.066, 5.131], "angles_deg": [91.7, 91.6, 91.8]}, "gap_eV": {"r²SCAN+rVV10": 4.38, "r²SCAN": 4.39, "PBEsol": 3.91, "LDA": 3.92, "HSE06": 5.5}, "lowest_sites_found": [{"what": "anion vacancy", "bonded_sites": ["Hf", "Hf", "La"], "nearest_dopant_A": 2.1, "nearest_vacancy_A": 6.1}, {"what": "anion vacancy", "bonded_sites": ["Hf", "Hf", "Hf"], "nearest_dopant_A": 3.7, "nearest_vacancy_A": 6.1}]}, "tetragonal (P4₂/nmc)": {"search": "PET-MAD relaxed 19 starts, of which 18 kept this phase, and r²SCAN+rVV10 refined 4.", "r²SCAN+rVV10": {"a_b_c_A": [5.227, 5.166, 5.167], "angles_deg": [91.2, 92.6, 92.0], "volume_per_cation_site_A3": 34.81, "by_element": {"La": {"coordination": 7.5, "bond_A": 2.454, "bader_charge_e": 2.15}, "Hf": {"coordination": 6.5, "bond_A": 2.134, "bader_charge_e": 2.72}, "O": {"coordination": 3.3, "bond_A": 2.151, "bader_charge_e": -1.37}}, "mean_stress_in_the_plane_GPa": 2.6, "rms_shift_from_the_pure_phase_A": 0.4, "share_of_Hf_and_Zr_with_eight_bonds_of_those_that_vacancies_allow": 0.1}, "r²SCAN": {"a_b_c_A": [5.246, 5.18, 5.18], "angles_deg": [91.2, 92.6, 92.0]}, "PBEsol": {"a_b_c_A": [5.217, 5.162, 5.163], "angles_deg": [91.3, 92.6, 92.0]}, "LDA": {"a_b_c_A": [5.165, 5.119, 5.119], "angles_deg": [91.3, 92.6, 92.1]}, "gap_eV": {"r²SCAN+rVV10": 4.64, "r²SCAN": 4.66, "PBEsol": 4.12, "LDA": 4.08, "HSE06": 5.8}, "lowest_sites_found": [{"what": "anion vacancy", "bonded_sites": ["Hf", "Hf", "Hf", "Hf"], "nearest_dopant_A": 4.0, "nearest_vacancy_A": 6.2}, {"what": "anion vacancy", "bonded_sites": ["Hf", "Hf", "Hf", "Hf"], "nearest_dopant_A": 4.1, "nearest_vacancy_A": 6.2}]}, "non-polar orthorhombic (Pbcn)": {"search": "PET-MAD relaxed 22 starts, of which 16 kept this phase, and r²SCAN+rVV10 refined 2.", "not_found": "In r²SCAN+rVV10 it distorted past our own limits for counting it as that phase. It ended 0.34 Å rms from the pure Pbcn phase, with 4 atoms over 0.7 Å from its sites, and 43% of the way to the tetragonal phase. That end lies at +17.5 meV per formula unit from the monoclinic phase."}, "best-oriented polar": {"search": "PET-MAD relaxed 22 starts, of which 9 kept this phase, and r²SCAN+rVV10 refined 2.", "r²SCAN+rVV10": {"a_b_c_A": [5.174, 5.176, 5.271], "angles_deg": [90.0, 92.0, 92.5], "volume_per_cation_site_A3": 35.24, "by_element": {"La": {"coordination": 7.3, "bond_A": 2.454, "bader_charge_e": 2.15}, "Hf": {"coordination": 6.4, "bond_A": 2.133, "bader_charge_e": 2.72}, "O": {"coordination": 3.2, "bond_A": 2.146, "bader_charge_e": -1.37}}, "mean_stress_in_the_plane_GPa": 5.7}, "PBEsol": {"a_b_c_A": [5.169, 5.171, 5.266], "angles_deg": [90.0, 92.0, 92.5]}, "LDA": {"a_b_c_A": [5.125, 5.13, 5.215], "angles_deg": [90.1, 92.0, 92.4]}, "gap_eV": {"r²SCAN+rVV10": 4.46, "PBEsol": 3.95, "LDA": 3.86, "HSE06": 5.62}}}, "r²SCAN+rVV10_structure_of_the_polar_start's_end": {"cell_A": [[10.617, -0.117, -0.144], [-0.131, 10.274, -0.144], [-0.131, -0.117, 10.354]], "fractional_positions": {"La": "0.0095 0.0042 0.0078; 0.2430 0.4894 0.2431; 0.4975 0.4843 0.5029; 0.5061 0.7728 0.7482", "Hf": "0.0006 0.0134 0.4929; 0.9625 0.2599 0.2677; 0.9805 0.2488 0.7487; 0.0215 0.5081 0.0116; 0.0126 0.5187 0.5090; 0.9815 0.7364 0.2570; 0.0155 0.7442 0.7687; 0.2254 0.9984 0.2623; 0.2176 0.0089 0.7311; 0.2696 0.2294 0.9833; 0.2532 0.2402 0.4892; 0.2488 0.5174 0.7336; 0.2710 0.7368 0.9977; 0.2613 0.7476 0.4970; 0.5152 0.0164 0.0093; 0.4965 0.0135 0.4894; 0.5204 0.2474 0.2550; 0.4797 0.2177 0.7485; 0.5172 0.5111 0.9833; 0.4829 0.7454 0.2509; 0.7319 0.9963 0.2609; 0.7443 0.9989 0.7719; 0.7663 0.2501 0.0016; 0.7557 0.2534 0.5062; 0.7249 0.5188 0.2418; 0.7641 0.5167 0.7629; 0.7667 0.7422 0.9961; 0.7551 0.7366 0.4972", "O": "0.1770 0.1296 0.1216; 0.1041 0.1511 0.3665; 0.1164 0.1493 0.6147; 0.1254 0.1564 0.8609; 0.0410 0.4135 0.1894; 0.1630 0.4090 0.4527; 0.0762 0.4129 0.6931; 0.1969 0.4059 0.0029; 0.1204 0.6644 0.1196; 0.1038 0.6510 0.3857; 0.1401 0.6504 0.6295; 0.1307 0.6170 0.8751; 0.0600 0.9073 0.2092; 0.1710 0.9197 0.4405; 0.0452 0.9124 0.6639; 0.1609 0.8688 0.8822; 0.4152 0.1638 0.1058; 0.3650 0.1028 0.3665; 0.3602 0.1157 0.6105; 0.3628 0.0902 0.8624; 0.3817 0.3390 0.3566; 0.3397 0.3576 0.6495; 0.4248 0.3446 0.8987; 0.3939 0.6201 0.1120; 0.3600 0.6316 0.3679; 0.3702 0.6222 0.6210; 0.3737 0.6047 0.8709; 0.3120 0.8508 0.1741; 0.4229 0.8485 0.4241; 0.3173 0.8656 0.6582; 0.4170 0.8547 0.9437; 0.6531 0.1369 0.1367; 0.6129 0.1342 0.3922; 0.6172 0.1473 0.8860; 0.5506 0.4108 0.1518; 0.6604 0.3756 0.3758; 0.5948 0.2900 0.6169; 0.6806 0.4069 0.9109; 0.6334 0.6495 0.1191; 0.6159 0.6457 0.3673; 0.6575 0.5940 0.6221; 0.6363 0.6373 0.8751; 0.5594 0.9160 0.1793; 0.6643 0.8975 0.4161; 0.5720 0.0241 0.6738; 0.6599 0.9032 0.9246; 0.8906 0.1376 0.1312; 0.8544 0.1139 0.3795; 0.8614 0.1092 0.6259; 0.8623 0.1281 0.8733; 0.8048 0.3592 0.1684; 0.9109 0.3531 0.4379; 0.8281 0.3567 0.6720; 0.9318 0.3543 0.9203; 0.8765 0.6141 0.1255; 0.8594 0.6001 0.3774; 0.8992 0.6333 0.6345; 0.8888 0.6163 0.8853; 0.8219 0.8588 0.1551; 0.9085 0.8473 0.4214; 0.7320 0.8371 0.6625; 0.8870 0.8569 0.8719"}}, "notes_on_the_results": {"doubts": ["The cell that is listed as tetragonal is so only on average. It has distorted with the cell's own period, and only 10% of the Hf and Zr that could have eight bonds keep them. An undistorted tetragonal phase would lie higher.", "The cell that is listed as the best-oriented polar phase is strongly distorted, and lies 25% of the way to the antipolar phase.", "In r²SCAN, the best-oriented polar phase distorted past our own limits for counting it as that phase. It ended 0.36 Å rms from the pure polar phase, with 8 atoms over 0.7 Å from its sites, and 25% of the way to the antipolar phase."]}, "run_times": ["one phase's search with PET-MAD, and its r²SCAN+rVV10 relaxations in our DFT code, 4 runs (94 atoms): 1,418 to 2,703 s each on 4 vCPUs (AMD EPYC, Intel Xeon).", "one phase's search with PET-MAD, and its r²SCAN+rVV10 relaxations in our DFT code, 6 runs (94 atoms): 1,472 to 4,107 s each on 8 vCPUs (AMD EPYC).", "tighter r²SCAN+rVV10 relaxations of the phases in our DFT code, 5 runs (94 atoms): 61 to 99 s each on 8 vCPUs (AMD EPYC 9755, Intel Xeon).", "one phase's r²SCAN+rVV10 relaxations in our DFT code as a clamped film, with starts and steps from PET-MAD, 6 runs (94 atoms): 105 to 867 s each on 8 vCPUs (AMD EPYC, AMD EPYC 9755, Intel Xeon).", "r²SCAN+rVV10 single points in our DFT code, with a search for lower electronic states and Bader charges (94 atoms): 1,513 s on 8 vCPUs (AMD EPYC 9755).", "the phases, bands and saddle relaxed again in r²SCAN, in our DFT code, with steps from PET-MAD (94 atoms): 427 s on 8 vCPUs (AMD EPYC 9755).", "tighter r²SCAN relaxations of the phases in our DFT code (94 atoms): 212 s on 8 vCPUs (AMD EPYC 9755).", "r²SCAN single points in our DFT code, with a search for lower electronic states (94 atoms): 293 s on 8 vCPUs (AMD EPYC 9755).", "the phases, bands and saddle relaxed again in PBEsol, in our DFT code, with steps from PET-MAD (94 atoms): 289 s on 8 vCPUs (AMD EPYC 9755).", "tighter PBEsol relaxations of the phases in our DFT code (94 atoms): 328 s on 8 vCPUs (Intel Xeon 6975P-C).", "PBEsol single points in our DFT code, with a search for lower electronic states (94 atoms): 164 s on 8 vCPUs (AMD EPYC 9755).", "the phases, bands and saddle relaxed again in LDA, in our DFT code, with steps from PET-MAD (94 atoms): 313 s on 8 vCPUs (AMD EPYC 9755).", "tighter LDA relaxations of the phases in our DFT code (94 atoms): 212 s on 8 vCPUs (AMD EPYC 9755).", "LDA single points in our DFT code, with a search for lower electronic states (94 atoms): 165 s on 8 vCPUs (AMD EPYC 9755).", "HSE06 single points in our DFT code, with a search for lower electronic states (94 atoms): 42 s on one H100."]}